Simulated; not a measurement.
{"formula": "YBe2B4O8(BO3)", "space_group": "Pna2_1", "property": "effective masses", "method": {"name": "r²SCAN without spin–orbit coupling or phonons, as the bare bands' conductivity masses, averaged over each edge's carriers at 300 K", "program": "The DFT code and BoltzTraP2 26.3.1", "known_error": "We have no test on bands as narrow as its holes', whose masses depend strongly on the functional, and whose real carriers often hop as small polarons, while in our tests the electrons' masses of 12 semiconductors were 8% off HSE06's."}, "notes": ["A carrier's mass is the harmonic mean over directions.", "The distance to the next band is the least at one k-point, among the states within 0.1 eV of the edge.", "Values are capped at 50 mₑ. A heavier mass is only rough, and the interpolation's noise can make it far too light.", "Coordinates of k are in the reciprocal axes of the conventional cell.", "The remaining notes are on the crystal's structure and ground state.", "The gap in r²SCAN is typically 20 to 30% too narrow, by our tests."], "values": {"electron_mass_mₑ": 1.3, "electron_masses_by_direction_mₑ": {"along b": 1.0, "along c": 1.1, "along a": 2.4}, "electron_density_of_states_mass_mₑ": 1.2, "effective_density_of_conduction_states_at_300_K_per_cm3": 3.3e+19, "conduction_bottom_at": "Γ", "distance_to_the_next_conduction_band_eV": 0.0, "hole_mass_mₑ": 8.1, "hole_masses_by_direction_mₑ": {"along c": 4.3, "along b": 7.4, "along a": "over 50"}, "hole_density_of_states_mass_mₑ": 11, "effective_density_of_valence_states_at_300_K_per_cm3": 8.8e+20, "valence_top_at": "near k = (0, 0, 0.2)", "distance_to_the_next_valence_band_eV": 0.0}, "structure": {"cell": {"a": 25.601, "b": 4.331, "c": 6.664}, "sites": [["Y", "4a", 0.0805, 0.1363, -0.0005], ["Be", "4a", 0.2067, 0.3364, 0.1381], ["Be", "4a", 0.2092, 0.8339, 0.9144], ["B", "4a", 0.002, 0.4634, 0.4078], ["B", "4a", 0.0566, 0.9754, 0.4282], ["B", "4a", 0.1292, 0.8552, 0.658], ["B", "4a", 0.1303, 0.6268, 0.3273], ["B", "4a", 0.2483, 0.8219, 0.2789], ["O", "4a", 0.0094, 0.78, 0.4399], ["O", "4a", 0.0429, 0.2785, 0.3472], ["O", "4a", 0.0474, 0.6296, 0.9399], ["O", "4a", 0.0827, 0.0083, 0.6217], ["O", "4a", 0.0924, 0.8441, 0.2797], ["O", "4a", 0.146, 0.4211, 0.1882], ["O", "4a", 0.1502, 0.6493, 0.5213], ["O", "4a", 0.1504, 0.9158, 0.8399], ["O", "4a", 0.2166, 0.9711, 0.1437], ["O", "4a", 0.2204, 0.4721, 0.9125], ["O", "4a", 0.248, 0.5069, 0.28]], "relaxed_in": "r²SCAN", "starting_structure": "a measured one from the Crystallography Open Database"}, "ground_state": {"method": "r²SCAN", "program": "dft", "energy_above_hull_meV_per_atom": 0, "magnetic_order": "none"}, "notes_on_the_results": {"notes": ["Holes, whose edge lies at a point near k = (0, 0, 0.2): 4.26 mₑ along c, 7.41 along b and over 750 along a, with a harmonic mean of 8.08. Their density-of-states mass, with all bands and valleys, is 10.7 mₑ. Two bands meet at the edge, to within 5 meV."]}, "run_times": {"this_property": ["r²SCAN single point with band energies, 7 runs (76 atoms, 18 k-points): from 21 s (bands at 1 k-point) to 6.3 min (bands at 320 k-points) on 16 vCPUs (Intel Xeon), summing to 22 min.", "BoltzTraP2, band interpolation and Boltzmann transport (76 atoms, 14 bands, 502 irreducible k-points): 9 s on 4 vCPUs (AMD EPYC).", "Together these used 5.8 vCPU-hours."]}}